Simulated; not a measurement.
{"formula": "La4Ir2Pd", "space_group": "C2/m", "property": "relaxed structure and formation energy", "method": {"name": "r²SCAN", "program": "our DFT code", "known_error": "On alloys and other crystals with few anions or none in our tests, it missed measured formation enthalpies by 0.05 eV per atom and volumes by 1.5% on average. Its competing phases and elements may have used any of our builds. Put on one zero, their energies agreed within 0.13 meV per atom in nine of ten, but about one magnetic run in fifty ended in another state."}, "notes": ["A learned potential took the relaxation's first steps, and DFT finished it. No distortion of lower symmetry was looked for, except any that an order of spins or orbitals brings, so the crystal may be unstable against one.", "The values with spin–orbit coupling rest on a further run, with no atom moved. All the others leave it out. In our tests on six compounds, our DFT code and VASP differed by 0.01 eV per atom on average in the coupling's effect on the formation energy.", "The hull is built from a list of measured and predicted phases of these elements, in the same method. Most of those were relaxed by a learned potential and then loosely by DFT, which in a few left the potential's cell as it was.", "In our tests the cohesive energies of 22 transition metals missed by 0.4 eV per atom on average, and a compound carries its elements' errors in proportion.", "The states at the Fermi level are averaged over about 0.1 eV.", "A label such as La1 counts that element's sites, in the structure's order.", "The formation energy is relative to double hcp La, fcc Ir and fcc Pd (ferromagnetic in r²SCAN, unlike the real metal; the moments lower that metal by about 10 meV per Pd atom).", "Our list of phases has no other structure of this formula, so none was compared."], "structure": {"cell": {"a": 14.674, "b": 4.378, "c": 7.429, "beta": 120.14}, "sites": [["La", "4i", 0.1431, 0, 0.7962], ["La", "4i", 0.3727, 0, 0.6886], ["Ir", "4i", 0.2331, 0, 0.2344], ["Pd", "2a", 0, 0, 0]], "relaxed_in": "r²SCAN", "before_relaxation": {"source": "a calculated one from the Alexandria database", "space_group": "C2/m", "cell": {"a": 14.664, "b": 4.386, "c": 7.476, "beta": 120.27}, "sites": [["La", "4i", 0.1417, 0, 0.7948], ["La", "4i", 0.3723, 0, 0.6889], ["Ir", "4i", 0.2349, 0, 0.2358], ["Pd", "2a", 0, 0, 0]]}}, "values": {"formation_energy_eV_per_atom": -0.76, "energy_above_hull_meV_per_atom": 20, "cohesive_energy_eV_per_atom": 5.63, "band_gap_eV": 0.0, "states_at_fermi_level_per_eV_per_atom": 0.81, "unenhanced_sommerfeld_coefficient_mJ_per_K2_per_mol_of_atoms": 1.92, "density_g_per_cm3": 8.42, "volume_Å3_per_atom": 29.48, "magnetic_order": "none", "formation_energy_with_spin_orbit_eV_per_atom": -0.734, "band_gap_with_spin_orbit_eV": 0.0, "states_at_fermi_level_with_spin_orbit_per_eV_per_atom": 0.82, "dimensions_of_bonding": 3, "is_polar": false, "nearest_neighbours_Å": {"La–Ir": 2.83, "Ir–Pd": 2.96}, "neighbours": {"La1": "3 Ir (1 at 2.83 and 2 at 2.93 Å), 1 Pd at 3.15 Å and 3 La (2 at 3.78 and 1 at 3.83 Å)", "La2": "3 Ir (2 at 2.90 and 1 at 2.94 Å), 2 Pd at 3.05 Å and 3 La (1 at 3.83 and 2 at 3.93 Å)", "Ir": "6 La at 2.83 to 2.94 Å and 1 Pd at 2.96 Å", "Pd": "2 Ir at 2.96 Å and 6 La (4 at 3.05 and 2 at 3.15 Å)"}, "lowest_mixture_of_other_formulas": [{"formula": "La5Ir3", "space_group": "P4/ncc", "share_of_atoms": 0.571, "formation_energy_eV_per_atom": -0.729, "structure_is_from": "the Materials Project"}, {"formula": "La2IrPd", "space_group": "P2_1/m", "share_of_atoms": 0.286, "formation_energy_eV_per_atom": -0.851, "structure_is_from": "OQMD"}, {"formula": "LaPd", "space_group": "Cmcm", "share_of_atoms": 0.143, "formation_energy_eV_per_atom": -0.844, "structure_is_from": "the Materials Project"}], "energy_above_that_mixture_meV_per_atom": 20}, "notes_on_the_results": {"notes": ["No lower state came from starting with parallel or opposed spins."]}, "run_times": {"relaxation_and_ground_state": ["The learned potential PET-MAD, first guess at the structure, which DFT may not use (7 atoms): 20 s on 4 vCPUs (AMD EPYC).", "Our DFT code, r²SCAN single point, 18 runs (7 atoms): from 12 s (200 k-points, light settings) to 2.9 min (200 k-points, spin-polarised, light settings) on 4 vCPUs (AMD EPYC), summing to 15 min.", "Our DFT code, r²SCAN single point, 3 runs: from 11 s (7 atoms, 480 k-points) to 29 s (14 atoms, 120 k-points, spin-polarised, light settings) on 16 vCPUs (AMD EPYC), summing to 64 s.", "Our DFT code, r²SCAN relaxation (7 atoms, 200 k-points, 6 steps): 16 s on 16 vCPUs (AMD EPYC).", "Our DFT code, r²SCAN single point with band energies (7 atoms, 225 k-points, bands at 335 k-points): 21 s on 16 vCPUs (AMD EPYC).", "Our DFT code, r²SCAN single point with density of states (7 atoms, 108 k-points, 864-point k-mesh for the density of states): 12 s on 16 vCPUs (AMD EPYC).", "Our DFT code, r²SCAN+SOC single point with density of states (7 atoms, 108 k-points, 864-point k-mesh for the density of states): 48 s on 16 vCPUs (AMD EPYC).", "Together these used 1.8 vCPU-hours."]}}